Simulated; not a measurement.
{"formula": "Ca2Mg2Cu3", "space_group": "C2/m", "property": "electric field gradients and quadrupole couplings", "method": {"name": "r²SCAN", "program": "dft", "known_error": "In our tests on 74 crystals, 83 quadrupole couplings of various elements lay typically 10% from the measured ones, and within 25% four times in five, though small ones can be far off."}, "notes": ["The gradients are for atoms at rest. Vzz is the tensor's principal value of largest size. A coupling is the size of eQVzz/h, for the isotope's tabulated quadrupole moment Q (Stone, IAEA, INDC(NDS)-0833, 2021). A site's number counts its element's sites in the structure's order."], "caution": "Some of these results are doubtful; see the notes after them.", "values": {"sites": {"Ca1": {"Vzz_1e21_V_per_m2": -1.24, "asymmetry": 0.27, "isotope": "43Ca", "quadrupole_coupling_size_MHz": 1.22, "highest_NQR_line_MHz": 0.26}, "Ca2": {"Vzz_1e21_V_per_m2": -2.1, "asymmetry": 0.63, "isotope": "43Ca", "quadrupole_coupling_size_MHz": 2.07, "highest_NQR_line_MHz": 0.426}, "Mg1": {"Vzz_1e21_V_per_m2": 2.26, "asymmetry": 0.27, "isotope": "25Mg", "quadrupole_coupling_size_MHz": 10.9, "highest_NQR_line_MHz": 3.21}, "Mg2": {"Vzz_1e21_V_per_m2": 0.67, "asymmetry": 0.77, "isotope": "25Mg", "quadrupole_coupling_size_MHz": 3.22, "highest_NQR_line_MHz": 0.885}, "Cu1": {"Vzz_1e21_V_per_m2": -3.1, "asymmetry": 0.58, "Vzz_axis": "towards a neighbouring Cu", "isotope": "63Cu", "quadrupole_coupling_size_MHz": 16.5, "highest_NQR_line_MHz": 8.7}, "Cu2": {"Vzz_1e21_V_per_m2": 3.34, "asymmetry": 0.76, "Vzz_axis": "at 71° to its shortest bond (to Cu)", "isotope": "63Cu", "quadrupole_coupling_size_MHz": 17.8, "highest_NQR_line_MHz": 9.71}, "Cu3": {"Vzz_1e21_V_per_m2": 4.21, "asymmetry": 0.11, "Vzz_axis": "towards a neighbouring Ca", "isotope": "63Cu", "quadrupole_coupling_size_MHz": 22.4, "highest_NQR_line_MHz": 11.2}}}, "structure": {"cell": {"a": 15.829, "b": 4.283, "c": 11.951, "beta": 131.02}, "sites": [["Ca", "4i", 0.0496, 0, 0.3661], ["Ca", "4i", 0.3113, 0, 0.2492], ["Mg", "4i", 0.3303, 0, 0.7133], ["Mg", "4i", 0.4114, 0, 0.0326], ["Cu", "4i", 0.0727, 0, 0.1291], ["Cu", "4i", 0.1977, 0, 0.9382], ["Cu", "4i", 0.2608, 0, 0.4479]], "relaxed_in": "r²SCAN", "starting_structure": "a calculated one from the Alexandria database"}, "ground_state": {"method": "r²SCAN", "program": "dft", "energy_above_hull_meV_per_atom": 72, "magnetic_order": "none"}, "notes_on_the_results": {"notes": ["By Löwdin's projections, Cu1's d orbitals hold 9.83 electrons, and dxy + dx²−y² − (dxz + dyz)/2 − dz² is +0.02, with z along the axis of Vzz; Cu2's d orbitals hold 9.81 electrons, and dxy + dx²−y² − (dxz + dyz)/2 − dz² is 0.00, with z along the axis of Vzz; Cu3's d orbitals hold 9.81 electrons, and dxy + dx²−y² − (dxz + dyz)/2 − dz² is 0.00, with z along the axis of Vzz. These counts move charge from anions to cations, so they compare only between sites with like neighbours, and to about 0.03 electron. A positive imbalance makes Vzz more positive, but uneven p orbitals, which aren't counted, often outweigh it.", "At Ca1, Ca2, Mg1 and Mg2, a coarser mesh of k-points may change the gradient by up to a quarter, or by 0.04 × 10²¹ V/m² where it is small."]}, "run_times": {"this_property": ["r²SCAN single point with electric field gradients, 2 runs (14 atoms): 26 s (640 k-points) and 28 s (300 k-points) on 16 vCPUs.", "r²SCAN single point (14 atoms, 300 k-points): 16 s on 16 vCPUs (AMD EPYC).", "Together these used 19 vCPU-minutes."]}}